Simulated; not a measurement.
{"formula": "CeHfGe2O8", "space_group": "I-4m2", "property": "Bader charges", "method": {"name": "r²SCAN, with Bader's analysis of the density", "program": "our DFT code", "known_error": "In our tests on over 100 crystals, our DFT code's and VASP's mean charges of an element differed by 0.01 e in the median, and by about 0.3 e at most, in perchlorates, where our DFT code's match a calculation with all the electrons."}, "notes": ["A Bader charge is not an oxidation state: in a salt it's usually smaller, and in an alloy it also counts how the atoms share the space.", "Our own script averages the atoms' charges, and gives any maximum of the density on a bond between two like atoms of a non-metal or metalloid to those atoms.", "The values leave out spin–orbit coupling.", "The remaining notes are on the crystal's structure and ground state.", "The gap in r²SCAN is typically 20 to 30% too narrow, by our tests.", "With spin–orbit coupling a gap in r²SCAN is usually too narrow, so it needn't be nearer the real one than the gap without."], "structure": {"cell": {"a": 6.88, "c": 6.357}, "sites": [["Ce", "2a", 0, 0, 0], ["Hf", "2c", 0, 0.5, 0.25], ["Ge", "2b", 0, 0, 0.5], ["Ge", "2d", 0, 0.5, 0.75], ["O", "8i", 0.1943, 0, 0.6789], ["O", "8i", 0.3214, 0, 0.0552]], "relaxed_in": "r²SCAN", "starting_structure": "a calculated one from the Alexandria database"}, "values": {"mean_charges_e": {"Ce": 2.51, "Hf": 2.82, "Ge": 2.47, "O": -1.28}, "mean_basin_volumes_Å3": {"Ce": 14.3, "Hf": 9.8, "Ge": 8.0, "O": 13.8}}, "ground_state": {"method": "r²SCAN", "program": "our DFT code", "energy_above_hull_meV_per_atom": 59, "magnetic_order": "none"}, "run_times": {"this_property": ["Our DFT code, r²SCAN single point with Bader charges (12 atoms, 256 k-points): 10 s on 4 vCPUs (AMD EPYC)."]}}